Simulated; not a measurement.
{"formula": "AsCl3", "space_group": "P2_12_12_1", "property": "Bader charges", "method": {"name": "r²SCAN+rVV10, with Bader's analysis of the density", "program": "our DFT code", "known_error": "In our tests on over 100 crystals, our DFT code's and VASP's mean charges of an element differed by 0.01 e in the median, and by about 0.3 e at most, in perchlorates, where our DFT code's match a calculation with all the electrons."}, "notes": ["A Bader charge is not an oxidation state: in a salt it's usually smaller, and in an alloy it also counts how the atoms share the space.", "Our own script averages the atoms' charges, and gives any maximum of the density on a bond between two like atoms of a non-metal or metalloid to those atoms.", "The remaining notes are on the crystal's structure and ground state.", "In a crystal of molecules, the gap in r²SCAN+rVV10 was typically 35 to 45% narrower than by G₀W₀ in our tests."], "values": {"mean_charges_e": {"As": 1.38, "Cl": -0.46}, "mean_basin_volumes_Å3": {"As": 18.4, "Cl": 30.3}}, "structure": {"cell": {"a": 4.123, "b": 9.389, "c": 11.315}, "sites": [["As", "4a", 0.0019, 0.1972, 0.2876], ["Cl", "4a", 0.2286, 0.7973, 0.6206], ["Cl", "4a", 0.2341, 0.6343, 0.8828], ["Cl", "4a", 0.2459, 0.9851, 0.8667]], "relaxed_in": "r²SCAN+rVV10", "starting_structure": "a measured one from the Crystallography Open Database"}, "ground_state": {"method": "r²SCAN+rVV10", "program": "our DFT code", "energy_above_hull_meV_per_atom": 0, "magnetic_order": "none"}, "notes_on_the_results": {"notes": ["The remaining notes are on the crystal's structure and ground state.", "Its volume ends 5% smaller than in the measured structure from which it began. The calculation leaves out thermal and zero-point expansion."]}, "run_times": {"this_property": ["Our DFT code, r²SCAN+rVV10 single point with Bader charges (16 atoms, 84 k-points): 46 s on 4 vCPUs (Intel Xeon)."]}}